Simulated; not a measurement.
{"what": "The passage of one He atom from the gas through monolayer 1T-PtSe₂ with no defect.", "series": ["Gases through monolayer 1T-PtSe₂ with no defect (the gas changes)", "He through openings in monolayer 1T-PtSe₂ (the opening changes)", "He through sheets with no defect (the sheet changes)"], "method": "Plane-wave PAW DFT in VASP 6.6.1, with Gaussian smearing of 0.01 eV, and a correction of the energy for the cell's dipole. Structures, and every value that names no other method, are from r²SCAN+rVV10 on Γ alone, at its own lattice constant. Structures, paths and vibrations are on quicker settings (450 eV, coarser grids and softer datasets), and the values under energies are single points at 500 eV. At each minimum and top the next lower total moment was tried too. So was the next higher, if the free guest and the empty sheet have that much, if moments were opposed, or if the gap for turning a spin was under 1.2 eV. Where a low-lying state had two or more unpaired electrons on separate atoms, one start with those opposed was tried as well. The values of HSE06+D3(BJ), rev-vdW-DF2, RPBE+D3(0) are single points at those structures, from r²SCAN+rVV10's lowest spin state and any of another total within 0.4 eV, and not their own minima or saddles. HSE06's coarse exchange grid moves a helium atom's energy with its place, so each of its values counts from the lone atom at that same place. D3 is added by the library dftd3, with no three-body term. Each value under energies includes the change that r²SCAN+rVV10 gave on a shifted 2×2 k-mesh. The periodic cell is neutral, with one guest, and the sheet free-standing, with no substrate or field. Spin is collinear, with no spin–orbit coupling. Energies are static, with no zero-point or thermal terms, except where they say so.", "search": "The learned potential PET-MAD-S 1.6 proposed the structures. It relaxed the gas from 36 random places and turns within the sheet, each at a fixed height and within 2.0 Å of the cell's middle, and from ten above it. From 6 of the lowest of those in which the gas and the sheet stayed whole, it pulled the gas out to both sides, which gave 6 whole ways through. r²SCAN+rVV10 followed the lowest from end to end, by our own optimiser: each image was relaxed across the path, with a spring to its proposed place, and the saddles of any highest humps were then converged with no spring. A saddle's order was tested only in the gas's own vibrations. Minima were relaxed in r²SCAN+rVV10 with every atom free and the cell fixed. No way was tried on which the gas comes out in pieces or changes atoms with the sheet, and reactions weren't searched for, so a lower route or minimum may exist.", "lab_check": "This kind missed four of its five marks against measurements, in r²SCAN+rVV10, one of them only for want of two rates. The barriers out of bilayer silica's cage for Ar, Kr and Xe are 1% under, 11% over and 22% over those that we infer from release temperatures on Ru (Zhong et al., Adv. Funct. Mater. 29, 1806583), so their rise from Ar to Xe is 57% too steep. Ten wells on graphene are 19% deeper in all than values scaled from graphite's, and neon's twice as deep. Three wells' heights are within 4%. Of twelve measured limits on rates through perfect sheets, ten are met, and for two we have no rate. We found no measured barrier for a known vacancy, boundary or hole, so those are unchecked.", "known_errors": "The search can miss a lower path or minimum. Eight random cases were searched again, harder and from another seed: seven gave the same within 2 meV, and one a top 16% higher. In cells 1.8 times as large, three cases on graphene and h-BN had tops and wells within 7%. The other functionals are at the main one's lattice constant, so part of their spread is strain. In graphene and h-BN, RPBE gains about 0.8 eV for each Å by which the sheet's bonds lengthen in all, which can be most of a low barrier, and rev-vdW-DF2 a third of that. On the chalcogenides that turns the relaxations' noise into up to 0.01 eV, or all of helium's well. ", "definitions": "Energies count from the free, relaxed gas and the empty sheet, unless they say otherwise. The path runs from above the sheet to below it. A height is that of the gas's centre of mass over the sheet's middle plane, as that lies about the opening. A well is a minimum in which the gas is whole, and none of its atoms lies within 1.2 times their covalent radii's sum of one of the sheet's. A minimum that fails that test counts as bonded, but for a noble gas's. The energy that is simply called the well's is that of the lowest before the path's first hump, or where the faces are alike, of any deeper one after its last, whose mirror image would come first. One within the opening is any between the first and last humps, and can lie outside the sheet. The contacts are the shortest, and the tightest for the atoms' covalent radii, and needn't be whole shells. An element's widening is the mean move, away from the gas and within the sheet's plane, of its atom that is nearest to the gas and any up to 0.3 Å further.", "empty_sheet": {"cell": "Pt16Se32", "lattice_constant_A": 3.688, "faces_are_alike": true, "widest_straight_channel_radius_to_the_nuclei_A": 1.22, "cell_moment_muB": 0, "gap_between_the_cells_levels_at_Γ_eV": {"r²SCAN+rVV10": 1.55, "HSE06+D3(BJ)": 1.93}}, "free_gas": {"moment_muB": 0}, "energies": {"top_over_the_free_gas_eV": {"r²SCAN+rVV10": 4.2, "HSE06+D3(BJ)": 4.37, "rev-vdW-DF2": 4.03, "RPBE+D3(0)": 4.13}, "well_over_the_free_gas_eV": {"r²SCAN+rVV10": -0.008, "HSE06+D3(BJ)": -0.024, "rev-vdW-DF2": -0.013, "RPBE+D3(0)": -0.018}, "top_over_the_well_eV": {"r²SCAN+rVV10": 4.21, "HSE06+D3(BJ)": 4.39, "rev-vdW-DF2": 4.05, "RPBE+D3(0)": 4.15}}, "agreement": {"top_over_the_free_gas": "The 4 functionals span 0.34 eV (8% of r²SCAN+rVV10's value), and agree on the sign.", "well_over_the_free_gas": "The 4 functionals span 0.016 eV, and agree on the sign."}, "the_gas's_vibrations_per_cm": {"about": "Harmonic, with the sheet held still, and negative where imaginary. Those under about 100 are within the noise.", "at_the_top": [705, 782], "along_the_path": -285}, "what_zero_point_energy_would_add_to_the_top_eV": 0.092, "rates": {"about": "Passages a second through one opening, from the gas at 1 bar, by harmonic transition-state theory with no tunnelling: the prefactor times exp(−top/kT). The prefactor has the ideal gas's free energy, and its vibrations and zero-point energy, free and at the top, with the sheet held still and soft or imaginary modes taken as at least 50 cm⁻¹. It counts one saddle, however many alike there are, and assumes that the opening is empty, so it's rough, by a factor of ten or more. A method whose rate would exceed that at which the gas arrives at the channel is left out.", "at_25_C": {"the_gas's_entropy_J_per_mol_K": 126, "log10_of_arrivals_per_s": 8.6, "log10_of_the_prefactor_per_s": 5.8, "log10_of_the_rate_per_s": {"r²SCAN+rVV10": -65.2, "HSE06+D3(BJ)": -68.1, "rev-vdW-DF2": -62.4, "RPBE+D3(0)": -64.1}, "spread_in_decades": 5.7}, "at_400_C": {"the_gas's_entropy_J_per_mol_K": 143, "log10_of_arrivals_per_s": 8.4, "log10_of_the_prefactor_per_s": 6.3, "log10_of_the_rate_per_s": {"r²SCAN+rVV10": -25.2, "HSE06+D3(BJ)": -26.4, "rev-vdW-DF2": -23.9, "RPBE+D3(0)": -24.7}, "spread_in_decades": 2.5}}, "well_before_the_top": {"height_A": 4.63, "closest_contacts_A": ["He to Se 3.86", "He to Se 3.86", "He to Se 4.10"], "bader_charge_e": 0.0, "largest_move_of_a_sheet_atom_A": 0.0, "cell_moment_muB": 0, "gap_between_the_cells_levels_at_Γ_eV": {"r²SCAN+rVV10": 1.55, "HSE06+D3(BJ)": 1.93}}, "top_of_the_path": {"height_A": -0.34, "closest_contacts_A": ["He to Pt 2.03", "He to Pt 2.38", "He to Pt 2.38"], "bader_charge_e": -0.07, "widening_A": {"Pt": 0.18}, "largest_move_of_a_sheet_atom_A": 0.91, "sheet_bonds_opened": ["Pt–Se from 2.51 to 3.77 Å"], "cell_moment_muB": 0, "gap_between_the_cells_levels_at_Γ_eV": {"r²SCAN+rVV10": 0.6, "HSE06+D3(BJ)": 1.0}, "energy_of_deforming_the_sheet_alone_eV": 1.92}, "path": {"about": "In r²SCAN+rVV10 on the quicker settings and the coarser mesh, with the smearing's entropy. Here energies count from the first image, in which the gas is already near the sheet, at about -0.01 eV from the free gas. The images include the saddles that were climbed. The others are only roughly relaxed, on springs, and can lie a few per cent over those. Of two humps that mirror each other only one was climbed. ", "images_height_A": [4.33, 3.82, 3.34, 2.77, 2.29, 2.06, 1.55, 1.07, 0.61, 0.15, -0.34, -0.61, -1.06, -1.61, -2.15, -2.69, -3.24, -3.78, -4.33], "images_eV": [0.0, 0.02, 0.09, 0.41, 1.55, 2.27, 2.58, 2.84, 3.21, 3.71, 4.05, 3.43, 2.12, 1.24, 0.66, 0.3, 0.11, 0.02, 0.0], "saddles": [{"height_A": -0.34, "eV": 4.05}]}, "structures": {"about": "Cartesian positions in Å, from r²SCAN+rVV10, of the guest and then of 24 of the sheet's atoms about its way.", "cell": [[14.754, 0.0, 0.0], [-7.377, 12.777, 0.0], [0.0, 0.0, 17.0]], "empty": ["Pt -0.92 1.60 0.00", "Se 0.92 0.53 1.33", "Se -0.92 -0.53 -1.33", "Pt -2.77 4.79 0.00", "Se -0.92 3.73 1.33", "Se -2.77 2.66 -1.33", "Pt 0.92 -1.60 0.00", "Se 2.77 -2.66 1.33", "Se 0.92 -3.73 -1.33", "Pt 2.77 1.60 0.00", "Se 4.61 0.53 1.33", "Se 2.77 -0.53 -1.33", "Pt 0.92 4.79 0.00", "Se 2.77 3.73 1.33", "Se 0.92 2.66 -1.33", "Pt 4.61 -1.60 0.00", "Se 4.61 2.66 -1.33", "Pt -4.61 1.60 0.00", "Se -2.77 0.53 1.33", "Se -4.61 -0.53 -1.33", "Pt -0.92 -4.79 0.00", "Pt -2.77 -1.60 0.00", "Se -0.92 -2.66 1.33", "Se -2.77 -3.73 -1.33"], "well_before_the_top": ["He -0.66 1.74 4.63", "Pt -0.92 1.60 0.00", "Se 0.92 0.53 1.33", "Se -0.92 -0.53 -1.33", "Pt -2.77 4.79 0.00", "Se -0.92 3.73 1.33", "Se -2.77 2.66 -1.33", "Pt 0.92 -1.60 0.00", "Se 2.77 -2.66 1.33", "Se 0.92 -3.73 -1.33", "Pt 2.77 1.60 0.00", "Se 4.61 0.53 1.33", "Se 2.77 -0.53 -1.33", "Pt 0.92 4.79 0.00", "Se 2.77 3.73 1.33", "Se 0.92 2.66 -1.33", "Pt 4.61 -1.60 0.00", "Se 4.61 2.66 -1.33", "Pt -4.61 1.60 0.00", "Se -2.77 0.53 1.33", "Se -4.61 -0.53 -1.33", "Pt -0.92 -4.79 0.00", "Pt -2.77 -1.60 0.00", "Se -0.92 -2.66 1.33", "Se -2.77 -3.73 -1.33"], "top_of_the_path": ["He 0.68 0.67 -0.30", "Pt -1.08 1.69 -0.35", "Se 1.58 0.15 1.83", "Se -0.98 -0.65 -1.42", "Pt -2.81 4.81 -0.05", "Se -0.94 3.65 1.19", "Se -2.93 2.76 -1.44", "Pt 0.95 -1.66 0.10", "Se 2.79 -2.70 1.38", "Se 0.89 -3.72 -1.33", "Pt 2.83 1.60 0.10", "Se 4.65 0.53 1.38", "Se 2.78 -0.54 -1.24", "Pt 0.92 4.81 -0.01", "Se 2.76 3.76 1.35", "Se 0.99 2.77 -1.42", "Pt 4.62 -1.60 0.07", "Se 4.59 2.69 -1.33", "Pt -4.65 1.62 -0.05", "Se -2.71 0.58 1.19", "Se -4.64 -0.54 -1.34", "Pt -0.94 -4.79 0.01", "Pt -2.79 -1.60 -0.01", "Se -0.96 -2.67 1.35", "Se -2.80 -3.74 -1.31"]}, "run_times": ["r²SCAN+rVV10 relaxations of the perfect sheet's unit in VASP, at eight lattice constants (3 atoms): 648 s on 8 vCPUs (AMD EPYC).", "r²SCAN+rVV10 relaxation in VASP, with any trials of other spin states, 4 runs (48 to 49 atoms): 183 to 331 s each on 32 vCPUs (AMD EPYC).", "a search for resting places and paths, by the learned potential PET-MAD-S 1.6 (49 atoms): 208 s on 8 vCPUs (Intel Xeon).", "r²SCAN+rVV10 relaxation of one image across its path, in VASP, 19 runs (49 atoms): 158 to 688 s each on 16 vCPUs (AMD EPYC, Intel Xeon).", "r²SCAN+rVV10 search for a saddle in VASP, with the guest's vibrations and any trials of other spin states there (49 atoms): 1,142 s on 32 vCPUs (AMD EPYC).", "single points in VASP, with any trials of other spin states, by r²SCAN+rVV10, rev-vdW-DF2, RPBE+D3(0), 3 runs (48 to 49 atoms): 1,020 to 2,840 s each on 16 vCPUs (AMD EPYC).", "single points in VASP, with any trials of other spin states, by r²SCAN+rVV10, HSE06+D3(BJ), 3 runs (48 to 49 atoms): 383 to 1,164 s each on 32 vCPUs (AMD EPYC).", "single points in VASP, with any trials of other spin states, by r²SCAN+rVV10, HSE06+D3(BJ), 3 runs (1 atoms): 78 to 94 s each on 8 vCPUs (AMD EPYC, Intel Xeon).", "single points in VASP, with any trials of other spin states, by r²SCAN+rVV10 (48 atoms): 1,556 s on 16 vCPUs (Intel Xeon).", "single points in VASP, with any trials of other spin states, by r²SCAN+rVV10, rev-vdW-DF2, RPBE+D3(0) (1 atoms): 156 s on 8 vCPUs (AMD EPYC).", "single points in VASP, with any trials of other spin states, by r²SCAN+rVV10 (1 atoms): 49 s on 8 vCPUs (AMD EPYC)."]}